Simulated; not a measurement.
{"formula": "Cr3Se2S2", "space_group": "C2/m", "property": "plasma frequency and Fermi velocity", "method": {"name": "r²SCAN", "program": "The DFT code and BoltzTraP2 26.3.1", "known_error": "In our tests on 28 metals, its plasma frequencies missed the measured ones by 13% in the median and were mostly too high, most of all in the magnets Fe and FeSn, at 1.7 and 2.6 times the measured."}, "notes": ["BoltzTraP2 interpolated the bands from 9181 irreducible k-points. The sums over the Fermi surface are at 300 K, without spin–orbit coupling. The plasma frequency is Drude's, unscreened. All electrons are taken to have one mean free path λ, which isn't calculated. Correlations that make electrons heavier are left out.", "These are the figures of the magnetic order that is given, and can change much with that order.", "The remaining notes are on the crystal's structure and ground state.", "Without a U, r²SCAN can turn an insulating sulfide or selenide with moments into a metal, as r²SCAN did GaV₄S₈ in our tests, though most such metals had no gap in HSE06 either.", "r²SCAN can give a metal moments that are too large, or that the real one lacks, and can choose the wrong order.", "r²SCAN's large moments on Cr made several metals' volumes over 5% too large in our tests."], "structure": {"cell": {"a": 13.129, "b": 3.61, "c": 6.24, "beta": 116.73}, "sites": [["Cr", "2a", 0, 0, 0], ["Cr", "4i", 0.2637, 0, 0.2377], ["Se", "4i", 0.367, 0, 0.7029], ["S", "4i", 0.1312, 0, 0.8183]], "relaxed_in": "r²SCAN", "starting_structure": "a calculated one from the Alexandria database"}, "values": {"plasma_frequency_eV": 1.63, "rms_fermi_velocity_1e5_m_per_s": 2.61, "resistivity_times_mean_free_path_1e-16_ohm_m2": 54.0, "lowest_plasma_frequency_eV": 1.19, "highest_plasma_frequency_eV": 1.87, "resistivity_times_mean_free_path_along_best_axis_1e-16_ohm_m2": 42.2, "resistivity_times_mean_free_path_along_worst_axis_1e-16_ohm_m2": 83.9, "spin_polarisation_of_current_percent": 100}, "ground_state": {"method": "r²SCAN", "program": "dft", "energy_above_hull_meV_per_atom": 0, "magnetic_order": "ferromagnetic"}, "notes_on_the_results": {"notes": ["The plasma frequency is 1.87 eV along b, 1.74 normal to the bc plane and 1.19 along c, with a root mean square of 1.63.", "The resistivity times λ is 42.2 × 10⁻¹⁶ Ω m² along b, 50.1 at 5° from the normal to the bc plane and 83.9 at 5° from c, with a harmonic mean of 54.0.", "The mean plasma frequency is 1.63 eV for the majority spin and 0.00 eV for the minority spin, which add in squares. In these sums the two spins have 0.28 and 0.00 states per eV and atom. With one relaxation time, the current's spin polarisation is 100%, in favour of the majority spin."]}, "run_times": {"this_property": ["r²SCAN single point with band energies, 24 runs (7 atoms, 768 k-points, spin-polarised): from 21 s (bands at 152 k-points) to 47 s (bands at 320 k-points) on 16 vCPUs (AMD EPYC), summing to 13 min.", "BoltzTraP2, band interpolation and Boltzmann transport, 4 runs (7 atoms, 4 bands): from 3 s (152 irreducible k-points) to 58 s (3,162 irreducible k-points) on 4 vCPUs (AMD EPYC), summing to 69 s.", "BoltzTraP2, band interpolation and Boltzmann transport (7 atoms, 4 bands, 9,181 irreducible k-points): 4.5 min on 32 vCPUs (AMD EPYC).", "Together these used 6.0 vCPU-hours."]}}